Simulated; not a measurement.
{"material": "amorphous Ho₀.₇Ta₀.₃O₁.₈ on GaN", "family": "amorphous insulators on GaN and silicon carbide", "design": {"channel": "GaN", "host": "Ho", "guest": "Ta", "share": 0.3, "nitrogen": 0}, "what": "one periodic stack of amorphous Ho₀.₇Ta₀.₃O₁.₈ and GaN(0001), with two interfaces", "formula": "Ga120Ho25Ta11H18N120O74", "method": "Quenched from the melt with the learned potential PET-MAD, and partly relaxed in r²SCAN (our DFT code) with the channel's inner planes held. The barriers use this stack's line-up, HSE06 edges for the channel, and dielectric-dependent PBE0 edges for the vibrating glass. The channel is two mirrored halves, whose backs are capped with hydrogen and face each other across a gap.", "check_against_measurements": {"summary": "Barriers for holes were compared with 18 photoemission values from three groups, mostly of simple oxides on GaN. A change of insulator within one group's values was 0.63 eV off, against 1.03 eV for predicting no change, but among the metal oxides alone it was hardly better than predicting no change. Barriers for electrons failed the same check (1.6 eV off, no better than no change), and oxynitrides, the interface's own dipole and the other properties are unchecked.", "properties": {"barrier for holes": {"bar": "missed, with an error in a change of 0.63 eV, where 0.5 was allowed and predicting no change gives 1.03", "least_change_taken_as_resolved": "0.65 eV"}}, "failed": {"barrier for electrons": "an error in a change of 1.63 eV, against a bar of 0.50 and 1.60 for predicting no change"}}, "known_limit": "Against 12 measured cases on GaN and SiC, ten of this method's conduction edges were within about 0.8 eV, as often high as low. MgO's was about 3 eV too low, and that of an oxide of Al and Ti 1.5 eV too high. So a change in the barrier for electrons between insulators was no better than predicting none. Where our DFT code holds a lanthanide's 4f shell in the core, it uses pslibrary's PAW files with an added f projector. That projector was set by agreement with VASP, so a repeat in VASP isn't wholly independent.", "caveats": ["The learned potential treated Ho as Y. DFT has Ho with its 4f shell in the core, so the edges leave out any 4f levels.", "By our own rule, a cell is partly crystallised if its cations' strongest Bragg peak is over half a perfect crystal's. Glassy ones have 0.15 to 0.4 of it, and some lie between.", "The hybrid's gaps of these glasses can miss those of real films by about 2 eV either way. Silica's is 9.9 eV against a measured 8.9 (Afanas'ev and Stesmans, 2000), and MgO's barriers on GaN are 2.3 eV for holes and 0.1 for electrons, against a measured 1.2 and 2.8 (Supardan and colleagues, 2019)."], "quench_ps": 13.8, "partly_crystallised": false, "strongest_bragg_peak_of_the_cations": 0.29, "barriers_ev": {"electrons": 1.67, "holes": 1.221}, "r2scan_gap_at_one_k_point_ev": 2.27, "largest_force_left_ev_angstrom": 0.243, "structure_from_learned_potential": {"lattice_angstrom": [[9.567, 5.524, 0.0], [-9.567, 5.524, 0.0], [0.0, 0.0, 48.21]], "sites_fractional": [["Ga", 0.0025, 0.5009, 0.5815], ["Ga", 0.1645, 0.8251, 0.5828], ["Ga", 0.0074, 0.9941, 0.5811], ["Ga", 0.155, 0.3246, 0.5813], ["Ga", 0.3368, 0.6651, 0.5826], ["Ga", 0.3345, 0.1749, 0.5801], ["Ga", 0.4995, 0.5015, 0.5823], ["Ga", 0.6792, 0.8374, 0.5837], ["Ga", 0.5039, 0.9997, 0.5817], ["Ga", 0.6657, 0.3311, 0.5809], ["Ga", 0.8302, 0.6603, 0.5842], ["Ga", 0.8318, 0.1645, 0.5819], ["N", 0.171, 0.6656, 0.5685], ["N", 0.3325, 0.9995, 0.5705], ["N", 0.1652, 0.1645, 0.5673], ["N", 0.3283, 0.494, 0.5694], ["N", 0.5065, 0.833, 0.5696], ["N", 0.5031, 0.3374, 0.5678], ["N", 0.6683, 0.6668, 0.5696], ["N", 0.8418, 0.0024, 0.5688], ["N", 0.6664, 0.1649, 0.5682], ["N", 0.834, 0.4989, 0.5688], ["N", 0.9983, 0.8234, 0.5688], ["N", 0.9949, 0.3319, 0.5679], ["Ga", 0.1674, 0.6666, 0.5282], ["Ga", 0.333, 0.9995, 0.5288], ["Ga", 0.166, 0.1664, 0.5275], ["Ga", 0.3327, 0.4992, 0.5286], ["Ga", 0.5013, 0.833, 0.5288], ["Ga", 0.5008, 0.3344, 0.5277], ["Ga", 0.6673, 0.667, 0.5288], ["Ga", 0.8343, 0.0003, 0.5284], ["Ga", 0.6669, 0.1665, 0.5279], ["Ga", 0.8337, 0.5006, 0.5284], ["Ga", 0.9994, 0.8313, 0.5284], ["Ga", 0.9992, 0.3331, 0.5279], ["N", 0.0, 0.5, 0.5148], ["N", 0.1667, 0.8333, 0.5148], ["N", 0.0, 0.0, 0.5148], ["N", 0.1667, 0.3333, 0.5148], ["N", 0.3333, 0.6667, 0.5148], ["N", 0.3333, 0.1667, 0.5148], ["N", 0.5, 0.5, 0.5148], ["N", 0.6667, 0.8333, 0.5148], ["N", 0.5, 0.0, 0.5148], ["N", 0.6667, 0.3333, 0.5148], ["N", 0.8333, 0.6667, 0.5148], ["N", 0.8333, 0.1667, 0.5148], ["Ga", 0.0, 0.5, 0.4742], ["Ga", 0.1667, 0.8333, 0.4742], ["Ga", 0.0, 0.0, 0.4742], ["Ga", 0.1667, 0.3333, 0.4742], ["Ga", 0.3333, 0.6667, 0.4742], ["Ga", 0.3333, 0.1667, 0.4742], ["Ga", 0.5, 0.5, 0.4742], ["Ga", 0.6667, 0.8333, 0.4742], ["Ga", 0.5, 0.0, 0.4742], ["Ga", 0.6667, 0.3333, 0.4742], ["Ga", 0.8333, 0.6667, 0.4742], ["Ga", 0.8333, 0.1667, 0.4742], ["N", 0.1667, 0.6667, 0.461], ["N", 0.3333, 1.0, 0.461], ["N", 0.1667, 0.1667, 0.461], ["N", 0.3333, 0.5, 0.461], ["N", 0.5, 0.8333, 0.461], ["N", 0.5, 0.3333, 0.461], ["N", 0.6667, 0.6667, 0.461], ["N", 0.8333, 1.0, 0.461], ["N", 0.6667, 0.1667, 0.461], ["N", 0.8333, 0.5, 0.461], ["N", 0.0, 0.8333, 0.461], ["N", 1.0, 0.3333, 0.461], ["Ga", 0.1667, 0.6667, 0.4204], ["Ga", 0.3333, 1.0, 0.4204], ["Ga", 0.1667, 0.1667, 0.4204], ["Ga", 0.3333, 0.5, 0.4204], ["Ga", 0.5, 0.8333, 0.4204], ["Ga", 0.5, 0.3333, 0.4204], ["Ga", 0.6667, 0.6667, 0.4204], ["Ga", 0.8333, 1.0, 0.4204], ["Ga", 0.6667, 0.1667, 0.4204], ["Ga", 0.8333, 0.5, 0.4204], ["Ga", 0.0, 0.8333, 0.4204], ["Ga", 1.0, 0.3333, 0.4204], ["N", 0.0, 0.5, 0.4071], ["N", 0.1667, 0.8333, 0.4071], ["N", 0.0, 0.0, 0.4071], ["N", 0.1667, 0.3333, 0.4071], ["N", 0.3333, 0.6667, 0.4071], ["N", 0.3333, 0.1667, 0.4071], ["N", 0.5, 0.5, 0.4071], ["N", 0.6667, 0.8333, 0.4071], ["N", 0.5, 0.0, 0.4071], ["N", 0.6667, 0.3333, 0.4071], ["N", 0.8333, 0.6667, 0.4071], ["N", 0.8333, 0.1667, 0.4071], ["Ga", 0.0, 0.5, 0.3665], ["Ga", 0.1667, 0.8333, 0.3665], ["Ga", 0.0, 0.0, 0.3665], ["Ga", 0.1667, 0.3333, 0.3665], ["Ga", 0.3333, 0.6667, 0.3665], ["Ga", 0.3333, 0.1667, 0.3665], ["Ga", 0.5, 0.5, 0.3665], ["Ga", 0.6667, 0.8333, 0.3665], ["Ga", 0.5, 0.0, 0.3665], ["Ga", 0.6667, 0.3333, 0.3665], ["Ga", 0.8333, 0.6667, 0.3665], ["Ga", 0.8333, 0.1667, 0.3665], ["N", 0.1667, 0.6667, 0.3532], ["N", 0.3333, 1.0, 0.3532], ["N", 0.1667, 0.1667, 0.3532], ["N", 0.3333, 0.5, 0.3532], ["N", 0.5, 0.8333, 0.3532], ["N", 0.5, 0.3333, 0.3532], ["N", 0.6667, 0.6667, 0.3532], ["N", 0.8333, 1.0, 0.3532], ["N", 0.6667, 0.1667, 0.3532], ["N", 0.8333, 0.5, 0.3532], ["N", 0.0, 0.8333, 0.3532], ["N", 1.0, 0.3333, 0.3532], ["H", 0.3333, 1.0, 0.3321], ["H", 0.1667, 0.1667, 0.3321], ["H", 0.3333, 0.5, 0.3321], ["H", 0.5, 0.8333, 0.3321], ["H", 0.6667, 0.6667, 0.3321], ["H", 0.6667, 0.1667, 0.3321], ["H", 0.8333, 0.5, 0.3321], ["H", 0.0, 0.8333, 0.3321], ["H", 1.0, 0.3333, 0.3321], ["Ga", 0.9998, 0.5008, 0.0017], ["Ga", 0.169, 0.8357, 0.0072], ["Ga", 0.0036, 0.0031, 0.0012], ["Ga", 0.1666, 0.3377, 0.9997], ["Ga", 0.3388, 0.67, 0.9982], ["Ga", 0.3377, 0.1743, 0.999], ["Ga", 0.5007, 0.5028, 0.9971], ["Ga", 0.6672, 0.8322, 0.9992], ["Ga", 0.5048, 0.0015, 0.9981], ["Ga", 0.6645, 0.3358, 0.999], ["Ga", 0.8298, 0.6664, 0.004], ["Ga", 0.8338, 0.1689, 0.9989], ["N", 0.169, 0.6681, 0.0132], ["N", 0.3365, 0.0046, 0.0122], ["N", 0.1687, 0.1702, 0.0128], ["N", 0.3338, 0.501, 0.0126], ["N", 0.5032, 0.8354, 0.0132], ["N", 0.5006, 0.3376, 0.0134], ["N", 0.6625, 0.6665, 0.0141], ["N", 0.8349, 0.0019, 0.0126], ["N", 0.6691, 0.1714, 0.0126], ["N", 0.8333, 0.5001, 0.0141], ["N", 0.0019, 0.836, 0.0149], ["N", 0.9993, 0.3338, 0.0138], ["Ga", 0.1677, 0.6651, 0.0545], ["Ga", 0.3367, 0.0033, 0.054], ["Ga", 0.1677, 0.1679, 0.0536], ["Ga", 0.3342, 0.5001, 0.053], ["Ga", 0.5006, 0.8335, 0.0532], ["Ga", 0.5007, 0.335, 0.0534], ["Ga", 0.664, 0.6661, 0.054], ["Ga", 0.8327, 0.0002, 0.0534], ["Ga", 0.6675, 0.1678, 0.0531], ["Ga", 0.8325, 0.4986, 0.0542], ["Ga", 0.9993, 0.834, 0.0554], ["Ga", 0.9998, 0.3323, 0.0539], ["N", 0.0, 0.5, 0.0671], ["N", 0.1667, 0.8333, 0.0671], ["N", 0.0, 0.0, 0.0671], ["N", 0.1667, 0.3333, 0.0671], ["N", 0.3333, 0.6667, 0.0671], ["N", 0.3333, 0.1667, 0.0671], ["N", 0.5, 0.5, 0.0671], ["N", 0.6667, 0.8333, 0.0671], ["N", 0.5, 0.0, 0.0671], ["N", 0.6667, 0.3333, 0.0671], ["N", 0.8333, 0.6667, 0.0671], ["N", 0.8333, 0.1667, 0.0671], ["Ga", 0.0, 0.5, 0.1077], ["Ga", 0.1667, 0.8333, 0.1077], ["Ga", 0.0, 0.0, 0.1077], ["Ga", 0.1667, 0.3333, 0.1077], ["Ga", 0.3333, 0.6667, 0.1077], ["Ga", 0.3333, 0.1667, 0.1077], ["Ga", 0.5, 0.5, 0.1077], ["Ga", 0.6667, 0.8333, 0.1077], ["Ga", 0.5, 0.0, 0.1077], ["Ga", 0.6667, 0.3333, 0.1077], ["Ga", 0.8333, 0.6667, 0.1077], ["Ga", 0.8333, 0.1667, 0.1077], ["N", 0.1667, 0.6667, 0.121], ["N", 0.3333, 1.0, 0.121], ["N", 0.1667, 0.1667, 0.121], ["N", 0.3333, 0.5, 0.121], ["N", 0.5, 0.8333, 0.121], ["N", 0.5, 0.3333, 0.121], ["N", 0.6667, 0.6667, 0.121], ["N", 0.8333, 1.0, 0.121], ["N", 0.6667, 0.1667, 0.121], ["N", 0.8333, 0.5, 0.121], ["N", 0.0, 0.8333, 0.121], ["N", 1.0, 0.3333, 0.121], ["Ga", 0.1667, 0.6667, 0.1616], ["Ga", 0.3333, 1.0, 0.1616], ["Ga", 0.1667, 0.1667, 0.1616], ["Ga", 0.3333, 0.5, 0.1616], ["Ga", 0.5, 0.8333, 0.1616], ["Ga", 0.5, 0.3333, 0.1616], ["Ga", 0.6667, 0.6667, 0.1616], ["Ga", 0.8333, 1.0, 0.1616], ["Ga", 0.6667, 0.1667, 0.1616], ["Ga", 0.8333, 0.5, 0.1616], ["Ga", 0.0, 0.8333, 0.1616], ["Ga", 1.0, 0.3333, 0.1616], ["N", 0.0, 0.5, 0.1749], ["N", 0.1667, 0.8333, 0.1749], ["N", 0.0, 0.0, 0.1749], ["N", 0.1667, 0.3333, 0.1749], ["N", 0.3333, 0.6667, 0.1749], ["N", 0.3333, 0.1667, 0.1749], ["N", 0.5, 0.5, 0.1749], ["N", 0.6667, 0.8333, 0.1749], ["N", 0.5, 0.0, 0.1749], ["N", 0.6667, 0.3333, 0.1749], ["N", 0.8333, 0.6667, 0.1749], ["N", 0.8333, 0.1667, 0.1749], ["Ga", 0.0, 0.5, 0.2155], ["Ga", 0.1667, 0.8333, 0.2155], ["Ga", 0.0, 0.0, 0.2155], ["Ga", 0.1667, 0.3333, 0.2155], ["Ga", 0.3333, 0.6667, 0.2155], ["Ga", 0.3333, 0.1667, 0.2155], ["Ga", 0.5, 0.5, 0.2155], ["Ga", 0.6667, 0.8333, 0.2155], ["Ga", 0.5, 0.0, 0.2155], ["Ga", 0.6667, 0.3333, 0.2155], ["Ga", 0.8333, 0.6667, 0.2155], ["Ga", 0.8333, 0.1667, 0.2155], ["N", 0.1667, 0.6667, 0.2288], ["N", 0.3333, 1.0, 0.2288], ["N", 0.1667, 0.1667, 0.2288], ["N", 0.3333, 0.5, 0.2288], ["N", 0.5, 0.8333, 0.2288], ["N", 0.5, 0.3333, 0.2288], ["N", 0.6667, 0.6667, 0.2288], ["N", 0.8333, 1.0, 0.2288], ["N", 0.6667, 0.1667, 0.2288], ["N", 0.8333, 0.5, 0.2288], ["N", 0.0, 0.8333, 0.2288], ["N", 1.0, 0.3333, 0.2288], ["H", 0.3333, 1.0, 0.2499], ["H", 0.1667, 0.1667, 0.2499], ["H", 0.3333, 0.5, 0.2499], ["H", 0.5, 0.8333, 0.2499], ["H", 0.6667, 0.6667, 0.2499], ["H", 0.6667, 0.1667, 0.2499], ["H", 0.8333, 0.5, 0.2499], ["H", 0.0, 0.8333, 0.2499], ["H", 1.0, 0.3333, 0.2499], ["O", 0.0753, 0.9275, 0.849], ["O", 0.2703, 0.2478, 0.7819], ["Ho", 0.3061, 0.055, 0.871], ["Ho", 0.5887, 0.0488, 0.7118], ["O", 0.0403, 0.6723, 0.6787], ["Ho", 0.67, 0.2888, 0.8864], ["O", 0.702, 0.8377, 0.961], ["Ta", 0.2557, 0.14, 0.693], ["O", 0.0009, 0.6542, 0.8181], ["O", 0.6368, 0.3441, 0.8012], ["O", 0.7699, 0.9928, 0.8568], ["Ta", 0.1894, 0.2565, 0.8142], ["O", 0.3902, 0.9061, 0.868], ["O", 0.1142, 0.2871, 0.6189], ["O", 0.1934, 0.9659, 0.6727], ["O", 0.4995, 0.506, 0.959], ["O", 0.0259, 0.9732, 0.619], ["O", 0.4938, 0.5003, 0.6208], ["O", 0.9149, 0.3765, 0.7832], ["Ho", 0.8424, 0.5405, 0.9369], ["O", 0.0022, 0.397, 0.6781], ["O", 0.0181, 0.2331, 0.9075], ["O", 0.9346, 0.3903, 0.8605], ["O", 0.2867, 0.5372, 0.7335], ["O", 0.6476, 0.0764, 0.8935], ["Ho", 0.3311, 0.0218, 0.6355], ["O", 0.7754, 0.0556, 0.7295], ["Ho", 0.2993, 0.3552, 0.6412], ["Ho", 0.1458, 0.0658, 0.7565], ["Ta", 0.0104, 0.827, 0.8157], ["O", 0.5161, 0.1858, 0.8526], ["O", 0.657, 0.4593, 0.9117], ["O", 0.0079, 0.3205, 0.7394], ["Ho", 0.4388, 0.6906, 0.7067], ["O", 0.8183, 0.6409, 0.6232], ["O", 0.8341, 0.8006, 0.8091], ["O", 0.3351, 0.1967, 0.618], ["Ho", 0.5339, 0.8476, 0.6415], ["Ho", 0.7623, 0.9501, 0.8136], ["O", 0.854, 0.3603, 0.9171], ["O", 0.2578, 0.5353, 0.8669], ["O", 0.8493, 0.1775, 0.9597], ["Ta", 0.5311, 0.3402, 0.8305], ["O", 0.1316, 0.9153, 0.7868], ["Ho", 0.1807, 0.6135, 0.6505], ["Ho", 0.6642, 0.9917, 0.9344], ["O", 0.35, 0.6714, 0.6207], ["O", 0.1369, 0.3315, 0.9615], ["Ho", 0.1716, 0.1791, 0.9341], ["Ta", 0.4989, 0.3451, 0.9348], ["Ho", 0.3824, 0.5992, 0.8307], ["Ta", 0.9901, 0.3474, 0.9391], ["Ta", 0.8271, 0.2218, 0.7578], ["O", 0.3501, 0.7965, 0.6745], ["Ho", 0.8469, 0.3403, 0.642], ["Ho", 0.9363, 0.0724, 0.6404], ["Ho", 0.8505, 0.4399, 0.8218], ["O", 0.3101, 0.5168, 0.674], ["Ta", 0.0848, 0.3873, 0.8776], ["O", 0.718, 0.2625, 0.7344], ["Ho", 0.9103, 0.4835, 0.7059], ["O", 0.888, 0.9069, 0.6741], ["O", 0.1431, 0.4893, 0.9152], ["O", 0.3451, 0.6726, 0.9614], ["O", 0.7501, 0.4118, 0.675], ["O", 0.6969, 0.445, 0.8519], ["O", 0.6677, 0.3305, 0.6192], ["O", 0.5015, 0.9995, 0.6207], ["O", 0.9101, 0.7463, 0.9168], ["O", 0.0774, 0.6307, 0.7357], ["O", 0.0135, 0.1047, 0.806], ["Ho", 0.9874, 0.7974, 0.6486], ["O", 0.4255, 0.8626, 0.7274], ["O", 0.8377, 0.6874, 0.9668], ["O", 0.4167, 0.2588, 0.6734], ["O", 0.4734, 0.4769, 0.8272], ["O", 0.8207, 0.1598, 0.6206], ["O", 0.4629, 0.1963, 0.9093], ["O", 0.0115, 0.5047, 0.6197], ["O", 0.8424, 0.9562, 0.9152], ["O", 0.5296, 0.7914, 0.9011], ["O", 0.1515, 0.0586, 0.8991], ["O", 0.1347, 0.1914, 0.6722], ["O", 0.3079, 0.208, 0.8363], ["Ho", 0.1539, 0.3646, 0.704], ["Ho", 0.1342, 0.5122, 0.7642], ["O", 0.0975, 0.2519, 0.8553], ["O", 0.714, 0.8672, 0.6213], ["O", 0.9874, 0.488, 0.9633], ["O", 0.6577, 0.7358, 0.7155], ["O", 0.2768, 0.0313, 0.7236], ["Ho", 0.3806, 0.5844, 0.9275], ["Ho", 0.6407, 0.4674, 0.6447], ["Ho", 0.9717, 0.0349, 0.876], ["O", 0.3473, 0.2026, 0.9613], ["O", 0.2049, 0.4414, 0.8054], ["O", 0.53, 0.0064, 0.9619], ["O", 0.5403, 0.818, 0.8335], ["O", 0.6543, 0.3671, 0.9618], ["Ho", 0.2136, 0.8157, 0.7091], ["O", 0.9506, 0.9496, 0.7313], ["O", 0.6557, 0.9437, 0.6824], ["O", 0.7357, 0.0845, 0.7844], ["Ta", 0.8677, 0.8458, 0.9416], ["Ta", 0.8012, 0.9126, 0.708], ["Ta", 0.5594, 0.9107, 0.8709], ["O", 0.3546, 0.3715, 0.9174], ["O", 0.022, 0.9876, 0.9624], ["O", 0.1669, 0.8157, 0.6221], ["O", 0.2251, 0.2325, 0.723]]}, "structure_after_r2scan": {"lattice_angstrom": [[9.567, 5.524, 0.0], [-9.567, 5.524, 0.0], [0.0, 0.0, 48.21]], "sites_fractional": [["Ga", 0.9998, 0.5011, 0.5824], ["Ga", 0.1676, 0.8309, 0.5821], ["Ga", 0.0038, 0.9952, 0.5828], ["Ga", 0.1616, 0.3365, 0.583], ["Ga", 0.3334, 0.6643, 0.5816], ["Ga", 0.3313, 0.1704, 0.5799], ["Ga", 0.4963, 0.4976, 0.5831], ["Ga", 0.6713, 0.8327, 0.5825], ["Ga", 0.5026, 0.0002, 0.5819], ["Ga", 0.6658, 0.3313, 0.5807], ["Ga", 0.8321, 0.6633, 0.5828], ["Ga", 0.8339, 0.1636, 0.5818], ["N", 0.1674, 0.6655, 0.5687], ["N", 0.3347, 0.001, 0.5691], ["N", 0.1623, 0.1682, 0.5689], ["N", 0.3324, 0.4978, 0.5687], ["N", 0.5029, 0.8333, 0.5692], ["N", 0.5008, 0.3348, 0.5682], ["N", 0.6651, 0.6636, 0.5696], ["N", 0.837, 0.9983, 0.569], ["N", 0.6674, 0.1647, 0.5686], ["N", 0.8332, 0.4993, 0.5685], ["N", 0.9998, 0.8282, 0.5688], ["N", 0.9965, 0.3333, 0.5686], ["Ga", 0.1665, 0.6664, 0.5283], ["Ga", 0.3336, 0.9998, 0.5283], ["Ga", 0.1651, 0.167, 0.5284], ["Ga", 0.3333, 0.4993, 0.5284], ["Ga", 0.5007, 0.8334, 0.5285], ["Ga", 0.5004, 0.3343, 0.528], ["Ga", 0.6664, 0.666, 0.5288], ["Ga", 0.8341, 0.9998, 0.5285], ["Ga", 0.6669, 0.1664, 0.5281], ["Ga", 0.8339, 0.5005, 0.5283], ["Ga", 0.9997, 0.8325, 0.5284], ["Ga", 0.9998, 0.3335, 0.5283], ["N", 0.0, 0.5, 0.5148], ["N", 0.1667, 0.8333, 0.5148], ["N", 0.0, 0.0, 0.5148], ["N", 0.1667, 0.3333, 0.5148], ["N", 0.3333, 0.6667, 0.5148], ["N", 0.3333, 0.1667, 0.5148], ["N", 0.5, 0.5, 0.5148], ["N", 0.6667, 0.8333, 0.5148], ["N", 0.5, 0.0, 0.5148], ["N", 0.6667, 0.3333, 0.5148], ["N", 0.8333, 0.6667, 0.5148], ["N", 0.8333, 0.1667, 0.5148], ["Ga", 0.0, 0.5, 0.4742], ["Ga", 0.1667, 0.8333, 0.4742], ["Ga", 0.0, 0.0, 0.4742], ["Ga", 0.1667, 0.3333, 0.4742], ["Ga", 0.3333, 0.6667, 0.4742], ["Ga", 0.3333, 0.1667, 0.4742], ["Ga", 0.5, 0.5, 0.4742], ["Ga", 0.6667, 0.8333, 0.4742], ["Ga", 0.5, 0.0, 0.4742], ["Ga", 0.6667, 0.3333, 0.4742], ["Ga", 0.8333, 0.6667, 0.4742], ["Ga", 0.8333, 0.1667, 0.4742], ["N", 0.1667, 0.6667, 0.461], ["N", 0.3333, 1.0, 0.461], ["N", 0.1667, 0.1667, 0.461], ["N", 0.3333, 0.5, 0.461], ["N", 0.5, 0.8333, 0.461], ["N", 0.5, 0.3333, 0.461], ["N", 0.6667, 0.6667, 0.461], ["N", 0.8333, 1.0, 0.461], ["N", 0.6667, 0.1667, 0.461], ["N", 0.8333, 0.5, 0.461], ["N", 0.0, 0.8333, 0.461], ["N", 1.0, 0.3333, 0.461], ["Ga", 0.1667, 0.6667, 0.4204], ["Ga", 0.3333, 1.0, 0.4204], ["Ga", 0.1667, 0.1667, 0.4204], ["Ga", 0.3333, 0.5, 0.4204], ["Ga", 0.5, 0.8333, 0.4204], ["Ga", 0.5, 0.3333, 0.4204], ["Ga", 0.6667, 0.6667, 0.4204], ["Ga", 0.8333, 1.0, 0.4204], ["Ga", 0.6667, 0.1667, 0.4204], ["Ga", 0.8333, 0.5, 0.4204], ["Ga", 0.0, 0.8333, 0.4204], ["Ga", 1.0, 0.3333, 0.4204], ["N", 0.0, 0.5, 0.4071], ["N", 0.1667, 0.8333, 0.4071], ["N", 0.0, 0.0, 0.4071], ["N", 0.1667, 0.3333, 0.4071], ["N", 0.3333, 0.6667, 0.4071], ["N", 0.3333, 0.1667, 0.4071], ["N", 0.5, 0.5, 0.4071], ["N", 0.6667, 0.8333, 0.4071], ["N", 0.5, 0.0, 0.4071], ["N", 0.6667, 0.3333, 0.4071], ["N", 0.8333, 0.6667, 0.4071], ["N", 0.8333, 0.1667, 0.4071], ["Ga", 0.0, 0.5, 0.3665], ["Ga", 0.1667, 0.8333, 0.3665], ["Ga", 0.0, 0.0, 0.3665], ["Ga", 0.1667, 0.3333, 0.3665], ["Ga", 0.3333, 0.6667, 0.3665], ["Ga", 0.3333, 0.1667, 0.3665], ["Ga", 0.5, 0.5, 0.3665], ["Ga", 0.6667, 0.8333, 0.3665], ["Ga", 0.5, 0.0, 0.3665], ["Ga", 0.6667, 0.3333, 0.3665], ["Ga", 0.8333, 0.6667, 0.3665], ["Ga", 0.8333, 0.1667, 0.3665], ["N", 0.1667, 0.6667, 0.3532], ["N", 0.3333, 1.0, 0.3532], ["N", 0.1667, 0.1667, 0.3532], ["N", 0.3333, 0.5, 0.3532], ["N", 0.5, 0.8333, 0.3532], ["N", 0.5, 0.3333, 0.3532], ["N", 0.6667, 0.6667, 0.3532], ["N", 0.8333, 1.0, 0.3532], ["N", 0.6667, 0.1667, 0.3532], ["N", 0.8333, 0.5, 0.3532], ["N", 0.0, 0.8333, 0.3532], ["N", 1.0, 0.3333, 0.3532], ["H", 0.3333, 1.0, 0.3321], ["H", 0.1667, 0.1667, 0.3321], ["H", 0.3333, 0.5, 0.3321], ["H", 0.5, 0.8333, 0.3321], ["H", 0.6667, 0.6667, 0.3321], ["H", 0.6667, 0.1667, 0.3321], ["H", 0.8333, 0.5, 0.3321], ["H", 0.0, 0.8333, 0.3321], ["H", 1.0, 0.3333, 0.3321], ["Ga", 0.9985, 0.4992, 0.0012], ["Ga", 0.1682, 0.8347, 0.0068], ["Ga", 0.0029, 0.0014, 0.001], ["Ga", 0.1651, 0.336, 0.9994], ["Ga", 0.3375, 0.6684, 0.9976], ["Ga", 0.3367, 0.1726, 0.9992], ["Ga", 0.499, 0.5014, 0.9971], ["Ga", 0.6667, 0.8305, 0.9992], ["Ga", 0.5043, 0.0001, 0.9978], ["Ga", 0.6634, 0.3352, 0.9989], ["Ga", 0.8297, 0.6652, 0.0038], ["Ga", 0.8327, 0.1674, 0.9986], ["N", 0.1678, 0.6667, 0.0129], ["N", 0.3363, 0.0034, 0.0122], ["N", 0.1677, 0.1689, 0.0128], ["N", 0.3325, 0.4996, 0.0125], ["N", 0.5024, 0.8335, 0.0129], ["N", 0.4997, 0.3368, 0.0134], ["N", 0.6621, 0.665, 0.0139], ["N", 0.8345, 0.0007, 0.0124], ["N", 0.6685, 0.1706, 0.0124], ["N", 0.8327, 0.4989, 0.014], ["N", 0.0013, 0.835, 0.0148], ["N", 0.9981, 0.3326, 0.0135], ["Ga", 0.1675, 0.6648, 0.0542], ["Ga", 0.3366, 0.003, 0.0539], ["Ga", 0.1674, 0.1679, 0.0535], ["Ga", 0.3339, 0.4999, 0.0529], ["Ga", 0.5004, 0.8332, 0.0531], ["Ga", 0.5006, 0.335, 0.0533], ["Ga", 0.6639, 0.666, 0.0539], ["Ga", 0.8326, 0.0002, 0.0533], ["Ga", 0.6674, 0.1677, 0.0529], ["Ga", 0.8325, 0.4984, 0.0541], ["Ga", 0.9992, 0.8339, 0.0553], ["Ga", 0.9995, 0.3322, 0.0537], ["N", 0.0, 0.5, 0.0671], ["N", 0.1667, 0.8333, 0.0671], ["N", 0.0, 0.0, 0.0671], ["N", 0.1667, 0.3333, 0.0671], ["N", 0.3333, 0.6667, 0.0671], ["N", 0.3333, 0.1667, 0.0671], ["N", 0.5, 0.5, 0.0671], ["N", 0.6667, 0.8333, 0.0671], ["N", 0.5, 0.0, 0.0671], ["N", 0.6667, 0.3333, 0.0671], ["N", 0.8333, 0.6667, 0.0671], ["N", 0.8333, 0.1667, 0.0671], ["Ga", 0.0, 0.5, 0.1077], ["Ga", 0.1667, 0.8333, 0.1077], ["Ga", 0.0, 0.0, 0.1077], ["Ga", 0.1667, 0.3333, 0.1077], ["Ga", 0.3333, 0.6667, 0.1077], ["Ga", 0.3333, 0.1667, 0.1077], ["Ga", 0.5, 0.5, 0.1077], ["Ga", 0.6667, 0.8333, 0.1077], ["Ga", 0.5, 0.0, 0.1077], ["Ga", 0.6667, 0.3333, 0.1077], ["Ga", 0.8333, 0.6667, 0.1077], ["Ga", 0.8333, 0.1667, 0.1077], ["N", 0.1667, 0.6667, 0.121], ["N", 0.3333, 1.0, 0.121], ["N", 0.1667, 0.1667, 0.121], ["N", 0.3333, 0.5, 0.121], ["N", 0.5, 0.8333, 0.121], ["N", 0.5, 0.3333, 0.121], ["N", 0.6667, 0.6667, 0.121], ["N", 0.8333, 1.0, 0.121], ["N", 0.6667, 0.1667, 0.121], ["N", 0.8333, 0.5, 0.121], ["N", 0.0, 0.8333, 0.121], ["N", 1.0, 0.3333, 0.121], ["Ga", 0.1667, 0.6667, 0.1616], ["Ga", 0.3333, 1.0, 0.1616], ["Ga", 0.1667, 0.1667, 0.1616], ["Ga", 0.3333, 0.5, 0.1616], ["Ga", 0.5, 0.8333, 0.1616], ["Ga", 0.5, 0.3333, 0.1616], ["Ga", 0.6667, 0.6667, 0.1616], ["Ga", 0.8333, 1.0, 0.1616], ["Ga", 0.6667, 0.1667, 0.1616], ["Ga", 0.8333, 0.5, 0.1616], ["Ga", 0.0, 0.8333, 0.1616], ["Ga", 1.0, 0.3333, 0.1616], ["N", 0.0, 0.5, 0.1749], ["N", 0.1667, 0.8333, 0.1749], ["N", 0.0, 0.0, 0.1749], ["N", 0.1667, 0.3333, 0.1749], ["N", 0.3333, 0.6667, 0.1749], ["N", 0.3333, 0.1667, 0.1749], ["N", 0.5, 0.5, 0.1749], ["N", 0.6667, 0.8333, 0.1749], ["N", 0.5, 0.0, 0.1749], ["N", 0.6667, 0.3333, 0.1749], ["N", 0.8333, 0.6667, 0.1749], ["N", 0.8333, 0.1667, 0.1749], ["Ga", 0.0, 0.5, 0.2155], ["Ga", 0.1667, 0.8333, 0.2155], ["Ga", 0.0, 0.0, 0.2155], ["Ga", 0.1667, 0.3333, 0.2155], ["Ga", 0.3333, 0.6667, 0.2155], ["Ga", 0.3333, 0.1667, 0.2155], ["Ga", 0.5, 0.5, 0.2155], ["Ga", 0.6667, 0.8333, 0.2155], ["Ga", 0.5, 0.0, 0.2155], ["Ga", 0.6667, 0.3333, 0.2155], ["Ga", 0.8333, 0.6667, 0.2155], ["Ga", 0.8333, 0.1667, 0.2155], ["N", 0.1667, 0.6667, 0.2288], ["N", 0.3333, 1.0, 0.2288], ["N", 0.1667, 0.1667, 0.2288], ["N", 0.3333, 0.5, 0.2288], ["N", 0.5, 0.8333, 0.2288], ["N", 0.5, 0.3333, 0.2288], ["N", 0.6667, 0.6667, 0.2288], ["N", 0.8333, 1.0, 0.2288], ["N", 0.6667, 0.1667, 0.2288], ["N", 0.8333, 0.5, 0.2288], ["N", 0.0, 0.8333, 0.2288], ["N", 1.0, 0.3333, 0.2288], ["H", 0.3333, 1.0, 0.2499], ["H", 0.1667, 0.1667, 0.2499], ["H", 0.3333, 0.5, 0.2499], ["H", 0.5, 0.8333, 0.2499], ["H", 0.6667, 0.6667, 0.2499], ["H", 0.6667, 0.1667, 0.2499], ["H", 0.8333, 0.5, 0.2499], ["H", 0.0, 0.8333, 0.2499], ["H", 1.0, 0.3333, 0.2499], ["O", 0.0688, 0.9187, 0.8505], ["O", 0.2754, 0.2362, 0.7832], ["Ho", 0.298, 0.0416, 0.8719], ["Ho", 0.6024, 0.0417, 0.7102], ["O", 0.0414, 0.6475, 0.6771], ["Ho", 0.6568, 0.2755, 0.8883], ["O", 0.7001, 0.833, 0.9608], ["Ta", 0.2352, 0.104, 0.6957], ["O", 0.9872, 0.6406, 0.8189], ["O", 0.6326, 0.3221, 0.8021], ["O", 0.7688, 0.9913, 0.8573], ["Ta", 0.1917, 0.2466, 0.8149], ["O", 0.3859, 0.8946, 0.8686], ["O", 0.156, 0.3601, 0.621], ["O", 0.1875, 0.934, 0.6739], ["O", 0.4945, 0.5025, 0.9589], ["O", 0.0009, 0.9659, 0.6207], ["O", 0.4843, 0.4783, 0.6218], ["O", 0.9091, 0.3709, 0.7821], ["Ho", 0.8378, 0.5352, 0.9363], ["O", 0.991, 0.3694, 0.6793], ["O", 0.0172, 0.2278, 0.9074], ["O", 0.9563, 0.3938, 0.8586], ["O", 0.2758, 0.5138, 0.7339], ["O", 0.6422, 0.0679, 0.8944], ["Ho", 0.3411, 0.0285, 0.6394], ["O", 0.77, 0.0355, 0.7296], ["Ho", 0.2934, 0.3265, 0.6438], ["Ho", 0.1342, 0.0528, 0.7593], ["Ta", 0.0023, 0.8156, 0.8174], ["O", 0.5093, 0.1688, 0.8542], ["O", 0.6513, 0.4519, 0.9119], ["O", 0.0148, 0.2831, 0.7448], ["Ho", 0.426, 0.6629, 0.7077], ["O", 0.8234, 0.6476, 0.6216], ["O", 0.8287, 0.7946, 0.81], ["O", 0.3206, 0.1774, 0.6178], ["Ho", 0.5075, 0.8302, 0.6418], ["Ho", 0.7559, 0.9399, 0.8151], ["O", 0.8496, 0.3545, 0.9166], ["O", 0.2757, 0.5246, 0.8693], ["O", 0.8446, 0.1713, 0.9593], ["Ta", 0.5276, 0.3209, 0.8311], ["O", 0.124, 0.9024, 0.7888], ["Ho", 0.1756, 0.5621, 0.6502], ["Ho", 0.6628, 0.9857, 0.9347], ["O", 0.34, 0.6685, 0.6195], ["O", 0.1312, 0.3245, 0.9614], ["Ho", 0.1681, 0.1736, 0.9345], ["Ta", 0.4935, 0.342, 0.9353], ["Ho", 0.3873, 0.5861, 0.832], ["Ta", 0.9852, 0.3417, 0.9388], ["Ta", 0.8284, 0.2098, 0.7588], ["O", 0.3403, 0.7507, 0.6744], ["Ho", 0.8415, 0.328, 0.6423], ["Ho", 0.8639, 0.0049, 0.6436], ["Ho", 0.8484, 0.4264, 0.8227], ["O", 0.3043, 0.4823, 0.6762], ["Ta", 0.0943, 0.381, 0.8777], ["O", 0.7317, 0.2526, 0.7318], ["Ho", 0.9054, 0.4708, 0.7045], ["O", 0.8747, 0.8628, 0.6759], ["O", 0.1403, 0.4829, 0.9153], ["O", 0.339, 0.6663, 0.9609], ["O", 0.746, 0.4064, 0.6736], ["O", 0.695, 0.4248, 0.8526], ["O", 0.6706, 0.3313, 0.619], ["O", 0.4997, 0.9955, 0.6213], ["O", 0.9006, 0.7387, 0.9163], ["O", 0.0753, 0.6031, 0.7343], ["O", 0.0164, 0.0988, 0.8047], ["Ho", 0.0015, 0.7866, 0.6478], ["O", 0.4303, 0.8547, 0.7234], ["O", 0.8403, 0.6837, 0.9666], ["O", 0.3984, 0.2028, 0.675], ["O", 0.4729, 0.4603, 0.828], ["O", 0.8335, 0.1561, 0.6204], ["O", 0.4545, 0.1902, 0.9101], ["O", 0.9979, 0.5027, 0.6208], ["O", 0.8426, 0.9546, 0.9156], ["O", 0.5279, 0.784, 0.9021], ["O", 0.1476, 0.0515, 0.9], ["O", 0.1213, 0.1618, 0.6747], ["O", 0.3058, 0.1914, 0.837], ["Ho", 0.1432, 0.335, 0.706], ["Ho", 0.13, 0.4911, 0.7653], ["O", 0.1, 0.2398, 0.8557], ["O", 0.6854, 0.8448, 0.621], ["O", 0.9823, 0.4825, 0.9627], ["O", 0.6443, 0.7226, 0.7166], ["O", 0.2347, 0.9857, 0.7262], ["Ho", 0.3736, 0.5784, 0.9269], ["Ho", 0.6573, 0.4815, 0.643], ["Ho", 0.97, 0.0288, 0.8769], ["O", 0.3436, 0.1981, 0.9615], ["O", 0.2088, 0.4334, 0.8063], ["O", 0.5281, 0.0021, 0.9616], ["O", 0.5403, 0.8063, 0.8347], ["O", 0.6526, 0.3656, 0.9617], ["Ho", 0.2089, 0.7892, 0.7083], ["O", 0.9441, 0.9316, 0.7326], ["O", 0.6816, 0.955, 0.6783], ["O", 0.7342, 0.0735, 0.785], ["Ta", 0.8657, 0.8414, 0.9417], ["Ta", 0.7977, 0.8926, 0.7093], ["Ta", 0.5556, 0.902, 0.8718], ["O", 0.3482, 0.3659, 0.9177], ["O", 0.0218, 0.9843, 0.9622], ["O", 0.1768, 0.8391, 0.6204], ["O", 0.2283, 0.2154, 0.7249]]}, "definitions": "The barrier for holes is the channel's valence edge less the insulator's, and that for electrons is the insulator's conduction edge less the channel's. By our own rule, the glass's valence edge passes over one filled level for every 20 anions, which in oxides usually puts it 0.2 to 0.7 eV under the highest, and with nitrogen can put it further. Its conduction edge passes over up to as many empty levels that are spread over fewer than ten atoms.", "run_times": ["r²SCAN and HSE06 on the channel's crystal in our DFT code (4 atoms): 11 s on 16 vCPUs (Intel Xeon).", "melt, quench and vibrations of the glass with PET-MAD, 6 runs (95 atoms): 1,827 to 1,907 s each on 4 vCPUs (AMD EPYC).", "r²SCAN relaxation of the glass in our DFT code, 6 runs (95 atoms): 103 to 598 s each on 16 vCPUs (AMD EPYC).", "levels of the glass in our DFT code, once with HSE06 and twice with dielectric-dependent PBE0, 6 runs (95 atoms): 207 to 459 s each on 16 vCPUs (AMD EPYC, Intel Xeon).", "melt and quench of the insulator on the channel with PET-MAD, 10 runs (278 atoms): 1,091 to 1,837 s each on 16 vCPUs (AMD EPYC, Intel Xeon).", "r²SCAN relaxation of the stack in our DFT code, 10 runs (368 atoms): 366 to 1,556 s each on 16 vCPUs (AMD EPYC, Intel Xeon)."]}